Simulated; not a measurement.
{"material": "amorphous SiO₂/largely crystalline HfO₂ with an oxide layer of 75% In and 25% La", "family": "dipole layers between amorphous silica and largely crystalline hafnia", "design": {"dopant": "La", "codopant": "In", "share": 75}, "added_cations_1e14_per_cm2": {"In": 5.44, "La": 1.81}, "method": "Learned potentials made this structure. NEP89 quenched the two films, and PET-MAD relaxed them, and then, with every mass set to 25 u, melted the middle of the stack at 5000 K, held it at 3200 K for 4.5 ps, cooled it to 1400 K in 9 ps and then to 100 K, and relaxed it. r²SCAN at 500 eV (PAW, Γ point, dipole correction) then relaxed it for up to 12 steps, towards 0.12 eV/Å. Atoms tagged 0 stayed where the potentials put them, and those tagged 2 moved as one body. The undoped stacks' and crystalline oxides' values were calculated beforehand in the DFT code, with the same PAW files. A threshold shift is the vacuum step of a blank, which is the same stack with a layer of HfO₂, less this stack's.", "check_against_measurements": "This method missed its check: for six elements, differences between mean shifts were 0.32 V off, where 0.25 was allowed and predicting no change gives 0.44. That supports a large change's direction, and not its size. The other quantities are unchecked. No measured shift was compared for In.", "limits": "There is no silicon channel, gate metal or fixed charge, and the layer was put at the interface by hand. The potentials have no explicit long-range electrostatics. PET-MAD's energies favour large dipoles more than r²SCAN's do, so it probably exaggerates differences between layers. The slab's free faces can set its gap. The melt's height is fixed by an assumed volume for each oxide, which the added thickness mostly repeats.", "note": "This is one small glass. Its step scatters from glass to glass by 0.6 to 1.2 V, depending on the layer, so only the mean of many is a prediction. A state's shares are as the DFT code divides it among the atoms, and another division would give other shares.", "zero_of_the_shifts": "The blank only adds HfO₂ to HfO₂, which should shift nothing, yet its vacuum step lies 0.26 ± 0.05 V from that of the stack with no layer, for an unknown cause. So the zero of these shifts is unsure by about that much, and those from the blank were mostly more negative than the measured ones. This layer's mean shift is negative from the blank and positive from the stack with no layer, so the calculation doesn't show which way it moves a threshold.", "threshold_shift_of_all_cells_V": {"mean": -0.252, "standard_error": 0.069, "cells": 127, "mean_from_the_stack_with_no_layer": 0.016}, "r2SCAN": {"vacuum_step_hafnia_less_silica_eV": -0.37, "slab_gap_eV": 3.167, "highest_filled_state_shares": {"O": 0.95, "Si": 0.0, "Hf": 0.05, "In": 0.0, "La": 0.0}, "lowest_empty_state_shares": {"O": 0.57, "Si": 0.02, "Hf": 0.12, "In": 0.28, "La": 0.01}, "threshold_shift_V": -1.27, "largest_force_left_eV_per_angstrom": 0.083, "dopants": {"In": {"effective_coordination_number": 4.69, "oxygen_bond_angstrom": 2.112, "share_of_its_oxygens_on_Si": 0.3, "share_of_its_oxygens_on_Hf": 0.78}, "La": {"effective_coordination_number": 4.57, "oxygen_bond_angstrom": 2.425, "share_of_its_oxygens_on_Si": 0.4, "share_of_its_oxygens_on_Hf": 0.6}}, "Si_O_Si_bridges": 41, "oxygens_on_one_Si": 14, "O_O_bonds": 0}, "HSE06_on_that_structure": {"vacuum_step_hafnia_less_silica_eV": -0.454, "slab_gap_eV": 4.253}, "structure_from_the_learned_potentials": {"cell_angstrom": [10.5, 10.5, 29.0], "elements": "O O Si O Si O Si O O O O Si O Si O O Si O O O O O O Si O O O O Si O O O Si Si Si O O Si O O Si O Si O O Si Si O O Si O Si Si O Si Si O O O O O O O O O O O Si O O Si Si O O Hf Hf O O O Hf Hf O O O O Hf Hf O Hf O Hf Hf O O O O O O O Hf Hf O O O O O O O O O Hf Hf O O O Hf Hf O O Hf O Hf O O O O Hf O Hf Hf O Hf Hf O O O O O Hf O Hf O O O In O La O In O O O O O O O In O O In La O In In", "tags": "00001100111011010101000000110000100001011011001110101111010001100100101011122122111212212221211121221111211112211212122221222111222112221212122111111111111111111111", "positions_angstrom": [[2.664, 7.051, 7.403], [5.564, 3.476, 7.875], [6.219, 0.589, 6.905], [2.446, 10.055, 8.815], [4.158, 2.297, 11.598], [6.834, 2.716, 10.32], [6.163, 3.412, 6.374], [1.375, 8.033, 5.371], [8.798, 8.008, 14.569], [5.499, 8.625, 11.406], [2.16, 4.544, 13.3], [8.824, 4.387, 7.192], [5.236, 5.939, 11.865], [9.004, 1.884, 15.832], [7.292, 1.156, 8.017], [0.936, 6.011, 11.382], [5.41, 6.345, 5.881], [4.143, 7.12, 9.735], [6.736, 7.254, 5.572], [2.655, 2.193, 12.105], [0.376, 8.959, 7.622], [8.032, 5.595, 7.872], [9.531, 3.603, 8.433], [0.558, 3.048, 8.455], [3.46, 4.846, 8.453], [6.916, 9.828, 6.17], [9.132, 0.348, 15.47], [9.005, 1.602, 10.042], [0.179, 8.973, 6.024], [4.008, 6.889, 5.187], [3.392, 2.081, 8.475], [5.607, 4.732, 5.557], [0.766, 5.273, 12.818], [7.649, 8.38, 6.362], [3.836, 6.4, 8.33], [9.908, 4.815, 6.052], [5.872, 1.86, 5.908], [10.106, 7.838, 13.647], [5.21, 6.528, 7.479], [1.104, 8.035, 9.934], [10.47, 1.344, 10.607], [7.77, 8.082, 7.973], [5.378, 7.138, 10.793], [9.357, 6.716, 9.76], [9.162, 8.438, 5.725], [3.307, 0.58, 7.852], [7.981, 6.81, 8.923], [9.715, 7.855, 12.033], [0.054, 1.331, 12.205], [0.934, 4.253, 5.946], [10.072, 2.827, 14.996], [4.21, 3.451, 8.739], [7.471, 1.386, 9.66], [0.767, 8.906, 13.81], [1.022, 9.374, 9.048], [5.911, 10.198, 11.655], [0.987, 2.714, 5.325], [4.341, 3.357, 10.36], [1.383, 4.032, 7.476], [1.86, 5.415, 5.313], [4.829, 0.07, 7.601], [0.879, 2.603, 9.977], [6.968, 0.048, 10.472], [2.594, 0.757, 6.398], [7.766, 3.491, 6.393], [6.374, 10.382, 13.213], [0.278, 0.039, 5.517], [2.464, 6.873, 5.783], [4.674, 0.749, 11.428], [0.528, 1.597, 7.706], [0.027, 7.206, 10.785], [1.073, 1.298, 6.176], [2.15, 1.466, 14.758], [0.219, 6.325, 13.943], [5.899, 5.076, 19.297], [2.469, 8.723, 23.393], [0.999, 8.726, 21.999], [3.983, 4.185, 18.444], [8.97, 8.734, 21.792], [2.471, 1.721, 23.392], [7.67, 7.104, 17.199], [10.134, 10.328, 20.002], [4.834, 1.549, 17.747], [1.324, 10.474, 23.813], [10.051, 7.145, 20.17], [2.47, 5.219, 23.39], [10.387, 3.472, 22.277], [2.08, 8.598, 19.444], [7.724, 5.225, 23.377], [3.768, 6.972, 23.762], [5.133, 6.974, 22.287], [3.95, 2.256, 19.335], [3.767, 10.472, 23.768], [5.011, 6.84, 20.077], [7.496, 2.514, 15.638], [6.803, 6.632, 10.057], [8.97, 1.724, 21.795], [7.046, 8.642, 18.47], [1.002, 5.222, 21.994], [5.131, 10.473, 22.289], [3.461, 4.95, 16.669], [4.732, 3.699, 15.549], [2.104, 1.775, 19.029], [4.834, 10.425, 20.004], [3.716, 8.727, 21.806], [6.279, 0.055, 16.133], [5.976, 5.573, 17.269], [5.355, 3.39, 20.269], [3.637, 9.512, 15.092], [6.246, 8.725, 21.993], [5.134, 3.472, 22.286], [9.279, 5.248, 19.713], [7.691, 3.929, 19.221], [6.248, 1.722, 22.0], [8.522, 5.3, 16.329], [10.389, 6.974, 22.275], [4.007, 8.54, 19.698], [9.021, 6.977, 23.745], [6.578, 10.471, 23.811], [7.723, 8.725, 23.378], [8.974, 5.226, 21.792], [6.73, 4.341, 15.699], [1.323, 3.474, 23.813], [9.019, 10.476, 23.755], [3.72, 1.72, 21.806], [9.511, 2.438, 17.358], [8.764, 8.828, 19.608], [7.642, 6.367, 19.156], [7.725, 1.722, 23.382], [10.385, 10.476, 22.28], [3.768, 3.469, 23.762], [4.355, 7.987, 16.052], [6.044, 10.438, 18.118], [6.248, 5.225, 21.992], [6.578, 3.477, 23.808], [1.326, 6.971, 23.808], [2.952, 6.861, 17.274], [9.018, 3.475, 23.748], [10.299, 4.208, 16.601], [3.72, 5.22, 21.806], [1.122, 2.537, 13.335], [1.002, 1.725, 21.997], [6.58, 6.975, 23.806], [6.701, 4.884, 13.873], [8.732, 2.08, 19.6], [0.256, 10.379, 10.015], [7.218, 4.344, 11.711], [5.056, 3.01, 12.793], [0.991, 7.448, 18.019], [4.051, 6.229, 15.048], [7.729, 0.382, 19.164], [1.193, 9.417, 17.08], [10.166, 3.476, 20.161], [10.253, 4.038, 12.649], [4.531, 9.005, 17.817], [9.413, 8.068, 17.804], [1.546, 10.069, 15.195], [1.703, 4.291, 16.201], [6.382, 7.884, 15.843], [1.304, 10.495, 18.808], [4.667, 1.283, 14.979], [0.112, 5.482, 18.138], [4.318, 4.915, 13.474], [7.554, 9.6, 14.784]]}, "structure_after_r2SCAN": {"cell_angstrom": [10.5, 10.5, 29.0], "elements": "O O Si O Si O Si O O O O Si O Si O O Si O O O O O O Si O O O O Si O O O Si Si Si O O Si O O Si O Si O O Si Si O O Si O Si Si O Si Si O O O O O O O O O O O Si O O Si Si O O Hf Hf O O O Hf Hf O O O O Hf Hf O Hf O Hf Hf O O O O O O O Hf Hf O O O O O O O O O Hf Hf O O O Hf Hf O O Hf O Hf O O O O Hf O Hf Hf O Hf Hf O O O O O Hf O Hf O O O In O La O In O O O O O O O In O O In La O In In", "tags": "00001100111011010101000000110000100001011011001110101111010001100100101011122122111212212221211121221111211112211212122221222111222112221212122111111111111111111111", "positions_angstrom": [[2.664, 7.051, 7.403], [5.564, 3.476, 7.875], [6.219, 0.589, 6.905], [2.446, 10.055, 8.815], [4.317, 2.242, 11.528], [6.639, 2.586, 10.243], [6.163, 3.412, 6.374], [1.375, 8.033, 5.371], [8.897, 7.963, 14.686], [5.548, 8.576, 11.374], [2.185, 4.5, 13.122], [8.824, 4.387, 7.192], [5.271, 5.873, 11.78], [9.112, 1.922, 15.627], [7.292, 1.156, 8.017], [0.946, 6.067, 11.329], [5.41, 6.345, 5.881], [4.142, 7.128, 9.726], [6.736, 7.254, 5.572], [2.881, 2.067, 12.208], [0.376, 8.959, 7.622], [8.032, 5.595, 7.872], [9.531, 3.603, 8.433], [0.558, 3.048, 8.455], [3.46, 4.846, 8.453], [6.916, 9.828, 6.17], [9.245, 0.388, 15.222], [8.918, 1.79, 10.27], [0.179, 8.973, 6.024], [4.008, 6.889, 5.187], [3.392, 2.081, 8.475], [5.607, 4.732, 5.557], [0.768, 5.197, 12.676], [7.649, 8.38, 6.362], [3.836, 6.4, 8.33], [9.908, 4.815, 6.052], [5.872, 1.86, 5.908], [10.124, 7.677, 13.67], [5.21, 6.528, 7.479], [1.042, 8.181, 10.034], [10.44, 1.378, 10.608], [7.77, 8.082, 7.973], [5.403, 7.094, 10.759], [9.379, 6.751, 9.728], [9.162, 8.438, 5.725], [3.307, 0.58, 7.852], [7.994, 6.814, 8.914], [9.626, 7.763, 12.085], [0.227, 1.21, 12.17], [0.934, 4.253, 5.946], [10.143, 2.877, 14.76], [4.21, 3.451, 8.739], [7.47, 1.35, 9.655], [0.884, 8.636, 13.746], [0.985, 9.436, 9.039], [5.999, 10.14, 11.53], [0.987, 2.714, 5.325], [4.265, 3.38, 10.357], [1.383, 4.032, 7.476], [1.86, 5.415, 5.313], [4.829, 0.07, 7.601], [0.877, 2.608, 9.975], [7.094, -0.08, 10.358], [2.594, 0.757, 6.398], [7.766, 3.491, 6.393], [6.505, 10.41, 13.042], [0.278, 0.039, 5.517], [2.464, 6.873, 5.783], [4.789, 0.701, 11.235], [0.528, 1.597, 7.706], [-0.01, 7.253, 10.801], [1.073, 1.298, 6.176], [2.137, 1.502, 14.756], [0.147, 6.117, 13.896], [6.013, 5.217, 19.022], [2.588, 8.862, 23.078], [1.117, 8.865, 21.684], [4.098, 4.29, 18.186], [9.088, 8.873, 21.477], [2.589, 1.86, 23.077], [7.808, 7.226, 16.846], [10.222, 10.468, 19.683], [4.94, 1.665, 17.444], [1.442, 10.613, 23.499], [10.211, 7.272, 19.852], [2.588, 5.358, 23.075], [10.505, 3.611, 21.962], [2.18, 8.763, 19.188], [7.842, 5.364, 23.062], [3.886, 7.111, 23.448], [5.251, 7.113, 21.972], [4.081, 2.346, 19.074], [3.885, 10.611, 23.453], [5.121, 6.986, 19.771], [7.608, 2.56, 15.478], [6.813, 6.616, 10.008], [9.088, 1.863, 21.48], [7.147, 8.753, 18.109], [1.12, 5.361, 21.679], [5.249, 10.612, 21.975], [3.518, 5.065, 16.458], [4.786, 3.802, 15.31], [2.238, 1.906, 18.716], [4.927, 10.577, 19.7], [3.834, 8.866, 21.492], [6.371, 0.15, 15.88], [6.07, 5.702, 16.997], [5.502, 3.506, 19.963], [3.699, 9.577, 14.803], [6.364, 8.864, 21.679], [5.252, 3.612, 21.972], [9.381, 5.376, 19.41], [7.808, 4.046, 18.868], [6.366, 1.861, 21.685], [8.6, 5.352, 16.096], [10.507, 7.113, 21.961], [4.094, 8.672, 19.399], [9.139, 7.116, 23.43], [6.696, 10.61, 23.497], [7.841, 8.864, 23.064], [9.092, 5.364, 21.477], [6.829, 4.377, 15.544], [1.441, 3.613, 23.499], [9.137, 10.615, 23.44], [3.838, 1.859, 21.491], [9.666, 2.467, 17.127], [8.841, 8.952, 19.299], [7.764, 6.506, 18.869], [7.843, 1.861, 23.068], [10.503, 10.615, 21.965], [3.886, 3.608, 23.448], [4.419, 8.072, 15.787], [6.148, 10.546, 17.854], [6.366, 5.364, 21.678], [6.697, 3.616, 23.493], [1.444, 7.11, 23.493], [3.04, 6.964, 17.07], [9.136, 3.614, 23.433], [10.393, 4.293, 16.335], [3.838, 5.358, 21.492], [1.239, 2.516, 13.255], [1.12, 1.864, 21.683], [6.698, 7.114, 23.492], [6.878, 4.892, 13.715], [8.85, 2.187, 19.297], [0.076, 10.484, 9.823], [7.368, 4.164, 11.65], [5.253, 2.965, 12.684], [1.076, 7.559, 17.835], [4.082, 6.311, 14.807], [7.817, 0.476, 18.915], [1.284, 9.487, 16.83], [10.272, 3.608, 19.852], [10.296, 3.954, 12.395], [4.622, 9.133, 17.524], [9.52, 8.179, 17.542], [1.59, 10.055, 14.924], [1.795, 4.351, 15.945], [6.432, 7.978, 15.539], [1.39, 10.646, 18.491], [4.697, 1.35, 14.841], [0.223, 5.578, 17.838], [4.369, 4.871, 13.341], [7.641, 9.636, 14.601]]}, "run_times": ["melt and quench of 2 cells with the learned potential PET-MAD, 64 runs (164 atoms): 2,007 to 5,425 s each on 4 vCPUs (AMD EPYC, Intel Xeon).", "r²SCAN relaxation, 127 runs (164 atoms): 134 to 1,088 s each on 16 vCPUs (AMD EPYC, Intel Xeon).", "HSE06 single point, 4 runs (164 atoms): 428 to 749 s each on 16 vCPUs (AMD EPYC)."]}